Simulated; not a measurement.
{"material": "amorphous Hf₈₈Al₁₂ oxide", "family": "amorphous high-κ oxides", "design": {"base": "Hf", "second": "Al", "second_percent": 12, "third": null, "third_percent": 0, "fourth": null, "fourth_percent": 0, "nitrogen": 0}, "nominal_atomic_percent": {"Al": 4.08, "Hf": 29.93, "O": 65.99}, "method": "The learned potential PET-MAD-S 1.6 cooled 6 melts of about 100 atoms (starting temperature 4000 to 4500 K) at 91 to 260 K/ps, with its pressure corrected to DFT's, to 45% of their starting temperature, and then to 300 K in a few ps. r²SCAN+rVV10 then relaxed each glass's atoms and volume at 0 K. Springs kept the hot anions from pairing. So fast a quench leaves more disorder than a real glass has, and the composition may really crystallise or unmix. VASP then calculated the cells in r²SCAN+rVV10 at one k-point, without spin. A cell counts as relaxed if no force is over 0.15 eV/Å. A learned potential proposes how the ions follow a strain or a field, and directions in which it slides are pinned. That can leave one cell's modulus a fifth too high. The moduli are Voigt's averages, an upper bound. Neighbours are counted within 1.32 times the cation's usual distance to its three nearest anions, and their means are over the cations. The mean bond length averages each kind of bond's median. The formation energy is from the elements' crystals and molecules, whose runs had their own cutoff and k-meshes, with no correction. The electrons' responses are plain r²SCAN's. The spectrum is of independent electrons on a finer mesh, with the empty bands raised by HSE06's shift. Tauc's line is fitted where α is 30,000 to 200,000 per cm, and no gap is given where it ends well below the cells' lowest transitions. The index is at 633 nm, from ε∞ in a finite field, with that spectrum's dispersion.", "check_against_measurements": {"summary": "Against measurements on dense films and bulk glasses of oxides and oxynitrides, this method's mean error, and its root-mean-square error in a change, were: density 1% low and 5% (45 cases); Young's modulus 18% low and 21% (29 cases); index 1% high and 3% (34 cases); dielectric constant κ 3% low and 37% (76 cases); Tauc gap 13% low and 23% (31 cases, and 1 with no value). Over amorphous materials of all sorts, they were 1% high and 2% for 50 bond lengths, and 1% high and 13% for 53 coordination numbers. No formation energy or thermal conductivity was compared.", "properties": {"density": {"bar": "met", "least_change_taken_as_resolved": "12%"}, "Young's modulus": {"bar": "missed, with an error in a change of 21% (23% among films), against a bar of 11% and 64% for predicting no change", "least_change_taken_as_resolved": "26%"}, "refractive index": {"bar": "missed, with an error in a change of 4.1% among films, against a bar of 3.5% and 19% for predicting no change", "least_change_taken_as_resolved": "7%"}, "dielectric constant κ": {"bar": "missed, with an error in a change of 37% (45% among films), against a bar of 15% and 90% for predicting no change", "least_change_taken_as_resolved": "57%"}, "Tauc gap": {"bar": "missed, with an error in a change of 23%, against a bar of 9% and 39% for predicting no change", "least_change_taken_as_resolved": "26%"}, "mean bond length": {"bar": "missed, with an error in a change of 2.7% among films, against a bar of 2% and 22% for predicting no change", "least_change_taken_as_resolved": "4%"}, "mean coordination number": {"bar": "missed, with an error in a change of 13% (15% among films), against a bar of 10% and 69% for predicting no change", "least_change_taken_as_resolved": "17%"}}}, "density_g_per_cm3": {"mean": 9.084, "standard_error": 0.161, "cells": 6}, "youngs_modulus_gpa": {"mean": 157.495, "standard_error": 9.324, "cells": 6}, "refractive_index": {"mean": 2.068, "standard_error": 0.024, "cells": 4}, "static_dielectric_constant": {"mean": 18.136, "standard_error": 1.123, "cells": 4}, "tauc_gap_ev": {"mean": 5.414, "standard_error": 0.065, "cells": 4}, "mean_coordination": {"mean": 6.319, "standard_error": 0.109, "cells": 6}, "mean_bond_length_angstrom": {"mean": 2.089, "standard_error": 0.004, "cells": 6}, "formation_energy_ev_per_atom": {"mean": -3.677, "standard_error": 0.011, "cells": 6}, "reuss_lower_bound_on_youngs_modulus_gpa": 140.784, "neighbours": {"Al": {"O": {"number": 4.708, "median_distance_angstrom": 1.822}}, "Hf": {"O": {"number": 6.533, "median_distance_angstrom": 2.114}}, "O": {"Al": {"number": 0.285, "median_distance_angstrom": 1.822}, "Hf": {"number": 2.97, "median_distance_angstrom": 2.114}}}, "spectrum": {"note": "Near and below the gap it includes the defect states that so fast a quench leaves.", "photon_energy_ev": [4.4, 4.9, 5.4, 5.9, 6.4, 6.9, 7.4, 7.9, 8.4], "epsilon_2": [0.0, 0.0, 0.021, 0.281, 0.939, 2.172, 3.523, 4.617, 5.16]}, "notes_on_the_results": {"remarks": ["1 of the 6 melts showed Bragg peaks at first, and ended amorphous only when cooled again, faster.", "HSE06's highest filled and lowest empty levels at Γ, which may be a defect's, lie 5.45, 5.28, 5.29, 5.37 eV apart in the cells. It puts the six levels on each side of the gap 1.12 eV further apart, on average, than r²SCAN does.", "Tauc's line is fitted to the cells' mean r²SCAN spectrum of independent electrons, raised by that much, where α is 30,000 to 200,000 cm⁻¹. α first reaches 10,000 cm⁻¹ at 5.65 eV and 100,000 cm⁻¹ at 6.35 eV.", "The cells' own indices are 2.043, 2.097, 2.014, 2.118, and those cells' mean density is 9.062 g/cm³."]}, "run_times": ["melt and quench on the learned potential PET-MAD-S 1.6, 4 runs (100 atoms): 3,828 to 9,677 s each on 4 vCPUs (AMD EPYC, Intel Xeon).", "r²SCAN+rVV10 relaxation in VASP, 6 runs (100 atoms): 263 to 546 s each on 16 vCPUs (AMD EPYC, Intel Xeon).", "r²SCAN response to a field in VASP, 4 runs (100 atoms): 791 to 1,707 s each on 16 vCPUs (AMD EPYC, Intel Xeon).", "r²SCAN+rVV10 force constants in VASP, 4 runs (100 atoms): 533 to 1,133 s each on 16 vCPUs (AMD EPYC, Intel Xeon).", "r²SCAN+rVV10 elastic constants in VASP, 6 runs (100 atoms): 914 to 2,275 s each on 16 vCPUs (AMD EPYC, Intel Xeon).", "HSE06 levels in VASP, 4 runs (100 atoms): 156 to 182 s each on 16 vCPUs (Intel Xeon).", "r²SCAN optical spectrum in VASP, 4 runs (100 atoms): 500 to 559 s each on 16 vCPUs (AMD EPYC, Intel Xeon).", "melt and quench on the learned potential PET-MAD-S 1.6 (with VASP's single points, to correct its pressure), 2 runs (100 atoms): 6,383 to 8,681 s each on 4 vCPUs (AMD EPYC)."]}